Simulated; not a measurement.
{"formula": "Zn3In2O6", "space_group": "P1", "property": "effective masses", "method": {"name": "r²SCAN without spin–orbit coupling or phonons, as the bare bands' conductivity masses, averaged over each edge's carriers at 300 K", "program": "The DFT code and BoltzTraP2 26.3.1"}, "notes": ["A carrier's mass is the harmonic mean over directions.", "The distance to the next band is the least at one k-point, among the states within 0.1 eV of the edge.", "Spin–orbit coupling on its heavy atoms can change the masses markedly.", "Coordinates of k are in the reciprocal axes of the conventional cell.", "The remaining notes are on the crystal's structure and ground state.", "The gap of an oxide of Zn, Cd, In or tetravalent Sn in r²SCAN is often half the real one."], "caution": "Some of these results are doubtful; see the notes after them.", "structure": {"cell": {"a": 5.816, "b": 6.728, "c": 14.282, "alpha": 83.35, "beta": 85.96, "gamma": 90.04}, "sites": [["Zn", "1a", 0, 0, 0], ["Zn", "1a", -0.0005, 0.488, 0.01], ["Zn", "1a", 0.0608, 0.1035, 0.6078], ["Zn", "1a", 0.1931, 0.7892, 0.8185], ["Zn", "1a", 0.262, 0.8922, 0.4332], ["Zn", "1a", 0.2618, 0.3894, 0.4301], ["Zn", "1a", 0.5024, 0.2494, 1.0027], ["Zn", "1a", 0.5632, 0.338, 0.6098], ["Zn", "1a", 0.6986, 0.5472, 0.8173], ["Zn", "1a", 0.701, 0.0471, 0.8123], ["Zn", "1a", 0.7562, 0.6412, 0.4349], ["Zn", "1a", 0.7611, 0.1413, 0.4315], ["In", "1a", 0.061, 0.5842, 0.6258], ["In", "1a", 0.126, 0.6946, 0.2216], ["In", "1a", 0.1321, 0.1923, 0.2179], ["In", "1a", 0.2029, 0.2886, 0.8136], ["In", "1a", 0.5002, 0.7478, 1.0002], ["In", "1a", 0.5611, 0.8534, 0.6311], ["In", "1a", 0.6303, 0.4409, 0.2228], ["In", "1a", 0.6325, 0.9461, 0.2189], ["O", "1a", 0.0258, 0.0299, 0.8182], ["O", "1a", 0.031, 0.5566, 0.7855], ["O", "1a", 0.0887, 0.6281, 0.4737], ["O", "1a", 0.0873, 0.1336, 0.4677], ["O", "1a", 0.1611, 0.7468, 0.9673], ["O", "1a", 0.1743, 0.2596, 0.9685], ["O", "1a", 0.2102, 0.853, 0.6413], ["O", "1a", 0.2365, 0.318, 0.6514], ["O", "1a", 0.2832, 0.4263, 0.2924], ["O", "1a", 0.286, 0.9247, 0.2941], ["O", "1a", 0.4762, 0.7104, 0.1472], ["O", "1a", 0.4776, 0.214, 0.144], ["O", "1a", 0.5307, 0.7997, 0.796], ["O", "1a", 0.5497, 0.2984, 0.8111], ["O", "1a", 0.5856, 0.38, 0.4685], ["O", "1a", 0.5874, 0.8835, 0.4761], ["O", "1a", 0.6736, 0.0131, 0.9688], ["O", "1a", 0.6848, 0.5021, 0.9657], ["O", "1a", 0.7087, 0.5777, 0.6396], ["O", "1a", 0.7393, 0.1047, 0.6496], ["O", "1a", 0.7814, 0.6776, 0.2956], ["O", "1a", 0.786, 0.1729, 0.2932], ["O", "1a", 0.9738, 0.4625, 0.1477], ["O", "1a", 0.9788, 0.9605, 0.1428]], "relaxed_in": "r²SCAN", "starting_structure": "a calculated one from the Materials Project"}, "values": {"electron_mass_mₑ": 0.21, "electron_masses_by_direction_mₑ": {"at 3° from the normal to the ab plane": 0.22, "across that direction": 0.2}, "electron_density_of_states_mass_mₑ": 0.2, "effective_density_of_conduction_states_at_300_K_per_cm3": 2.2e+18, "conduction_bottom_at": "Γ", "distance_to_the_next_conduction_band_eV": 1.35, "hole_mass_mₑ": 2.2, "hole_masses_by_direction_mₑ": {"at 21° from a": 1.5, "at 20° from [110]": 1.6, "normal to the ab plane": 12}, "hole_density_of_states_mass_mₑ": 3.9, "effective_density_of_valence_states_at_300_K_per_cm3": 1.9e+20, "valence_top_at": "Γ", "distance_to_the_next_valence_band_eV": 0.0}, "ground_state": {"method": "r²SCAN", "program": "dft", "energy_above_hull_meV_per_atom": 42, "magnetic_order": "none"}, "notes_on_the_results": {"notes": ["Two bands meet at the valence top, to within 5 meV.", "With spin–orbit coupling the valence top is at the zone-boundary point k = (0, 0, 0.5), so the holes' masses may differ from these.", "The gap of these bands, 1.22 eV, is well under HSE06's with spin–orbit coupling, 2.39, so a light band's mass is probably too light."], "on_the_method": {"known_error": "These bands' gap is far from HSE06's, which our tests don't cover, and a light band's mass can then be off by a factor of two or more."}}, "run_times": {"this_property": ["r²SCAN single point with band energies, 6 runs (44 atoms, 24 k-points): from 16 s (bands at 1 k-point) to 3.2 min (bands at 320 k-points) on 16 vCPUs (AMD EPYC), summing to 11 min.", "BoltzTraP2, band interpolation and Boltzmann transport (44 atoms, 9 bands, 434 irreducible k-points): 6 s on 4 vCPUs (AMD EPYC).", "Together these used 3.0 vCPU-hours."]}}